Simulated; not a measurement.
{"formula": "Ba2ZnHfS5", "space_group": "Cmc2_1", "property": "Seebeck coefficient against doping and temperature", "of": {"carriers": "electrons"}, "method": {"name": "Boltzmann equation at a constant relaxation time, on HSE06's bands with spin–orbit coupling, as our own script fitted them to its levels and r²SCAN's", "program": "The DFT code and BoltzTraP2 26.3.1", "known_error": "In our only tests with gaps over 1 eV in r²SCAN, on three oxides and TiCoSb, whose gaps reach 2.2 eV, it fell short of all 14 measured coefficients, typically by a third. Our checks add no k-points between the lines that a note describes, so a value can occasionally be off by several times what they show, above all where many bands cross near an edge, as in a supercell."}, "notes": ["Each mass is that of one parabolic band with as many electrons and the same conductivity or Seebeck coefficient.", "While one sign of carrier conducts, the coefficient depends on how the relaxation time changes with energy, and not on its length. The second set of values has scattering in proportion to the density of states, which in doped crystals missed measurements by more, nearly always falling short, and sometimes had the wrong sign.", "The highest power factor is sought among the dopings of 10¹⁷ to 10²¹ per cm³ that give the coefficient the carriers' own sign, and leave the Fermi level within 0.5 eV of the gap.", "Doping only moves the Fermi level in the static crystal's bands, which is crude at 10²¹ per cm³. Phonon drag and polarons are left out, and whether the crystal can be so doped or so heated isn't calculated.", "The remaining notes are on the crystal's structure and ground state.", "The gap in r²SCAN+rVV10 is typically 20 to 30% too narrow, by our tests."], "caution": "Some of these results are doubtful; see the notes after them.", "structure": {"cell": {"a": 3.94, "b": 17.849, "c": 12.592}, "sites": [["Ba", "4a", 0, 0.1128, 0], ["Ba", "4a", 0, 0.1273, 0.3781], ["Zn", "4a", 0, 0.443, 0.2429], ["Hf", "4a", 0, 0.2086, 0.6736], ["S", "4a", 0, 0.0627, 0.6437], ["S", "4a", 0, 0.2881, 0.0408], ["S", "4a", 0, 0.3063, 0.3105], ["S", "4a", 0, 0.3457, 0.6857], ["S", "4a", 0, 0.499, 0.4028]], "relaxed_in": "r²SCAN+rVV10", "starting_structure": "a calculated one from the Alexandria database"}, "values": {"net_doping_per_cm3": [1e+18, 1e+19, 1e+20, 1e+21], "seebeck_coefficient_microvolt_per_K": {"300 K": [-458, -265, -105, -16], "600 K": [-551, -354, -168, -33], "900 K": [-598, -400, -207, -48]}, "seebeck_coefficient_with_scattering_by_density_of_states_microvolt_per_K": {"300 K": [-400, -209, -71, 2], "600 K": [-501, -306, -135, -12], "900 K": [-557, -360, -175, -32]}, "seebeck_coefficient_by_axis_microvolt_per_K": {"a": {"300 K": [-462, -269, -109, -20], "600 K": [-555, -358, -172, -40], "900 K": [-603, -405, -212, -57]}, "b": {"300 K": [-421, -226, -45, null], "600 K": [-483, -284, -89, null], "900 K": [-516, -318, -119, null]}, "c": {"300 K": [-457, -264, -104, 4], "600 K": [-548, -352, -165, 5], "900 K": [-590, -392, -197, -1]}}, "conductivity_over_relaxation_time_1e18_per_ohm_m_s": {"300 K": [0.055, 0.55, 5.2, 38], "600 K": [0.052, 0.52, 5.0, 37], "900 K": [0.049, 0.49, 4.7, 36]}, "conductivity_over_relaxation_time_by_axis_1e18_per_ohm_m_s": {"a": {"300 K": [0.12, 1.2, 12, 95], "600 K": [0.12, 1.2, 11, 94], "900 K": [0.11, 1.1, 11, 93]}, "b": {"300 K": [0.01, 0.099, 0.6, null], "600 K": [0.0064, 0.061, 0.42, null], "900 K": [0.0042, 0.041, 0.31, null]}, "c": {"300 K": [0.036, 0.36, 3.3, 18], "600 K": [0.033, 0.33, 3.2, 17], "900 K": [0.031, 0.31, 2.9, 16]}}, "undoped_seebeck_coefficient_microvolt_per_K": {"900 K": -721}, "undoped_seebeck_coefficient_with_scattering_by_density_of_states_microvolt_per_K": {"900 K": -1031}, "undoped_seebeck_coefficient_by_axis_microvolt_per_K": {"a": {"900 K": -896}, "b": {"900 K": 457}, "c": {"900 K": -529}}, "undoped_conductivity_over_relaxation_time_1e18_per_ohm_m_s": {"900 K": 5.5e-05}, "undoped_conductivity_over_relaxation_time_by_axis_1e18_per_ohm_m_s": {"a": {"900 K": 0.00012}, "b": {"900 K": 1.1e-05}, "c": {"900 K": 3.8e-05}}, "undoped_carriers_of_each_sign_per_cm3": {"900 K": 910000000000000.0}, "fermi_level_above_the_conduction_band_bottom_eV": {"300 K": [-0.07, -0.01, 0.09, 0.45], "600 K": [-0.2, -0.08, 0.07, 0.45], "900 K": [-0.35, -0.17, 0.03, 0.44]}, "conductivity_mass_in_electron_masses": {"300 K": [0.51, 0.51, 0.54, 0.75], "600 K": [0.54, 0.55, 0.57, 0.76], "900 K": [0.58, 0.58, 0.59, 0.78]}, "seebeck_mass_in_electron_masses": {"300 K": [0.76, 0.77, 0.82, 0.55], "600 K": [0.78, 0.78, 0.78, 0.55], "900 K": [0.75, 0.75, 0.73, 0.54]}, "highest_power_factor_over_relaxation_time_1e10_W_per_m_K2_s": {"300 K": 5.9, "600 K": 14, "900 K": 21}, "doping_at_that_power_factor_per_cm3": {"300 K": 7e+19, "600 K": 1e+20, "900 K": 2e+20}, "seebeck_coefficient_at_that_power_factor_microvolt_per_K": {"300 K": -125, "600 K": -154, "900 K": -164}, "gap_of_these_bands_eV": 1.9}, "ground_state": {"method": "r²SCAN+rVV10", "program": "dft", "energy_above_hull_meV_per_atom": 33, "magnetic_order": "none"}, "notes_on_the_results": {"notes": ["The bands are r²SCAN's, corrected by a fit to HSE06's own levels at 36 k-points. Near the edges the fit misses a point that is left out of it by about 5 meV, on average.", "The bands have a gap of 1.90 eV, against a gap of 1.34 eV in r²SCAN with spin–orbit coupling.", "The sums count the calculated bands' states within 1.2 eV of the band edges, with BoltzTraP2's limit on the Fermi function's argument (fd._FD_XMAX) set to 60. For the second set, our script finds the mean squared velocity at each energy in bins of 0.005 meV, on up to eight randomly shifted k-meshes.", "BoltzTraP2 interpolated the bands from 280 k-points that symmetry leaves distinct, and misses further points near the edges by about 3 meV. The crystal's lattice planes lie up to 12.6 Å apart, so each k-point near a band edge was put on a line of 12 across the zone, at right angles to those planes. As a check, the sums were repeated with lines of half as many, and with a Fourier series that is smoother from one line to the next, each time with other random shifts. That changes the given tables of Seebeck coefficients and conductivities by 4% or less, with a coefficient's size taken as at least 86 μV/K and at most 500. The values along an axis are null wherever it conducts under 2% as well as the best, since the fit's errors of a few meV can exceed the bands' own dispersion along it.", "The undoped values hang on the gap, and the coefficient above all on the assumption that electrons and holes have the same relaxation time. At 900 K they hold only for a perfect crystal, since a real one's defects can outnumber so few carriers. At 300 and 600 K so few carriers cross the gap that they aren't given.", "The values without an axis are for grains of all orientations side by side. It can conduct under 5% as well along b as it does at best, so the coefficient there is of little use."]}, "run_times": {"this_property": ["r²SCAN single point (18 atoms, 24 k-points): 25 s on 4 vCPUs (AMD EPYC).", "r²SCAN single point (18 atoms, 120 k-points): 16 s on 16 vCPUs (AMD EPYC).", "r²SCAN single point with band energies (18 atoms, 24 k-points, bands at 48 k-points): 19 s on 16 vCPUs (AMD EPYC).", "r²SCAN single point with band energies (18 atoms, 24 k-points, bands at 8 k-points): 29 s on 4 vCPUs (AMD EPYC).", "r²SCAN+SOC single point with band energies, 6 runs (18 atoms, 24 k-points): from 24 s (bands at 23 k-points) to 3.0 min (bands at 72 k-points) on 16 vCPUs, summing to 7.1 min.", "Gaussian-process model of a hybrid's correction to the bands, 3 runs: 2 s each on 4 vCPUs (AMD EPYC), summing to 6 s.", "HSE06+SOC single point with band energies, 3 runs (18 atoms, 10 k-points, light settings): from 3.6 min (bands at 9 k-points) to 4.4 min (bands at 12 k-points) on 32 vCPUs (Intel Xeon), summing to 12 min.", "r²SCAN+SOC single point with band energies, 2 runs (18 atoms, 24 k-points): 2.0 min (bands at 66 k-points) and 3.5 min (bands at 67 k-points) on 16 vCPUs (Intel Xeon).", "BoltzTraP2, band interpolation and Boltzmann transport, 3 runs (18 atoms, 28 bands): from 14 s (241 irreducible k-points) to 15 s (280 irreducible k-points) on 4 vCPUs (Intel Xeon), summing to 44 s.", "Together these used 10 vCPU-hours."]}}